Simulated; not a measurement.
{"formula": "SrAg2TeSe", "space_group": "P3m1", "property": "relaxed structure and formation energy", "method": {"name": "r²SCAN+rVV10", "program": "dft"}, "notes": ["A learned potential took the relaxation's first steps, and DFT finished it. No distortion of lower symmetry was looked for, except any that an order of spins or orbitals brings, so the crystal may be unstable against one.", "The values with spin–orbit coupling rest on a further run, with no atom moved. All the others leave it out.", "The hull is built from a list of measured and predicted phases of these elements, in the same method. Most of those were relaxed by a learned potential and then loosely by DFT, which in a few left the potential's cell as it was.", "In our tests the cohesive energies of 22 transition metals missed by 0.4 eV per atom on average, and a compound carries its elements' errors in proportion.", "A label such as Ag1 counts that element's sites, in the structure's order.", "Our list of phases has no other structure of this formula, so none was compared.", "r²SCAN+rVV10 puts Cu's and Ag's filled d levels too high, so such a compound's gap is typically 0.6 to 1.1 eV too narrow, and can close.", "With spin–orbit coupling a gap in r²SCAN+rVV10 is usually too narrow, so it needn't be nearer the real one than the gap without."], "structure": {"cell": {"a": 4.533, "c": 7.465}, "sites": [["Ag", "1a", 0, 0, 0], ["Ag", "1b", "1/3", "2/3", 0.2314], ["Sr", "1c", "2/3", "1/3", 0.6442], ["Te", "1a", 0, 0, 0.3792], ["Se", "1b", "1/3", "2/3", 0.8646]], "relaxed_in": "r²SCAN+rVV10", "before_relaxation": {"source": "a calculated one from the Open Quantum Materials Database", "space_group": "P3m1", "cell": {"a": 4.583, "c": 7.441}, "sites": [["Ag", "1a", 0, 0, 0], ["Ag", "1b", "1/3", "2/3", 0.2464], ["Sr", "1c", "2/3", "1/3", 0.6508], ["Te", "1a", 0, 0, 0.3864], ["Se", "1b", "1/3", "2/3", 0.8703]]}}, "values": {"formation_energy_eV_per_atom": -0.922, "energy_above_hull_meV_per_atom": 82, "cohesive_energy_eV_per_atom": 3.62, "band_gap_eV": 0.8, "gap_is_direct": true, "least_direct_gap_eV": 0.8, "density_g_per_cm3": 6.37, "volume_Å3_per_atom": 26.57, "magnetic_order": "none", "formation_energy_with_spin_orbit_eV_per_atom": -0.916, "band_gap_with_spin_orbit_eV": 0.6, "least_direct_gap_with_spin_orbit_eV": 0.6, "dimensions_of_bonding": 3, "is_polar": true, "nearest_neighbours_Å": {"Ag–Se": 2.74, "Ag–Te": 2.83, "Sr–Se": 3.09}, "neighbours": {"Ag1": "3 Se at 2.81 Å, 1 Te at 2.83 Å and 3 Ag at 3.14 Å [AgSe₃Te tetrahedron]", "Ag2": "1 Se at 2.74 Å, 3 Te at 2.84 Å and 3 Ag at 3.14 Å [AgSeTe₃ tetrahedron, angles 106 to 113°]", "Sr": "3 Se at 3.09 Å and 3 Te at 3.28 Å [SrSe₃Te₃ octahedron, angles 87 to 94°]", "Te": "4 Ag (1 at 2.83 and 3 at 2.84 Å) and 3 Sr at 3.28 Å", "Se": "4 Ag (1 at 2.74 and 3 at 2.81 Å) and 3 Sr at 3.09 Å"}, "shortest_distances_of_other_pairs_Å": {"Ag–Sr": 3.73}, "lowest_mixture_of_other_formulas": [{"formula": "Ag2Te", "space_group": "P2_1/c", "share_of_atoms": 0.6, "formation_energy_eV_per_atom": -0.081, "structure_is_from": "the Materials Project"}, {"formula": "SrSe", "space_group": "Fm-3m", "share_of_atoms": 0.4, "formation_energy_eV_per_atom": -2.388, "structure_is_from": "the Materials Project"}], "energy_above_that_mixture_meV_per_atom": 82}, "notes_on_the_results": {"notes": ["Through its 1 Te and 3 Se, Ag1 shares edges with 3 Ag and 3 Sr, and corners with 6 Ag (Ag–Se–Ag 108°) and 6 Sr. Through its 3 Te and 1 Se, Ag2 shares edges with 3 Ag and 3 Sr, and corners with 6 Ag (Ag–Te–Ag 106°) and 6 Sr. Through its 3 Te and 3 Se, Sr shares edges with 6 Ag and 6 Sr, and corners with 12 Ag.", "The formation energy is relative to fcc Ag, fcc Sr (ferromagnetic in r²SCAN+rVV10, unlike the real metal; the moments lower that metal by about 8 meV per Sr atom), trigonal Te and trigonal Se.", "No moments survive from a start with parallel spins.", "The band gap is direct, at Γ."], "on_the_method": {"known_error": "On compounds with a large volume per atom in our tests, it missed measured formation enthalpies by 0.06 eV per atom and volumes by 1.7% on average. Its competing phases and elements may have used any of our builds. Put on one zero, their energies agreed within 0.13 meV per atom in nine of ten, but about one magnetic run in fifty ended in another state."}}, "run_times": {"relaxation_and_ground_state": ["The learned potential PET-MAD, first guess at the structure, which DFT may not use (5 atoms): 10 s on 4 vCPUs (AMD EPYC).", "r²SCAN+rVV10 single point, 4 runs (5 atoms): from 14 s (144 k-points) to 20 s (384 k-points) on 4 vCPUs (Intel Xeon), summing to 68 s.", "r²SCAN+rVV10 relaxation (5 atoms, 196 k-points, 5 steps): 28 s on 4 vCPUs (Intel Xeon).", "r²SCAN+rVV10 single point with band energies, 2 runs (5 atoms, 240 k-points): 11 s (bands at 7 k-points) and 39 s (bands at 117 k-points) on 4 vCPUs (Intel Xeon).", "r²SCAN+rVV10+SOC single point with band energies (5 atoms, 144 k-points, bands at 8 k-points): 32 s on 4 vCPUs (Intel Xeon).", "r²SCAN+rVV10+SOC single point with band energies (5 atoms, 144 k-points, with a search for the band edges over many further k-points): 11 s on 16 vCPUs (Intel Xeon).", "Together these used 15 vCPU-minutes."]}}